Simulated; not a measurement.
{"formula": "AlPO4", "space_group": "P3_121", "property": "Seebeck coefficient against doping and temperature", "of": {"carriers": "electrons"}, "method": {"name": "Boltzmann equation at a constant relaxation time, on HSE06's bands with spin–orbit coupling, as our own script fitted them to its levels and r²SCAN's", "program": "The DFT code and BoltzTraP2 26.3.1", "known_error": "In our only tests with gaps over 1 eV in r²SCAN, on three oxides and TiCoSb, whose gaps reach 2.2 eV, it fell short of all 14 measured coefficients, typically by a third. Our checks add no k-points between the lines that a note describes, so a value can occasionally be off by several times what they show, above all where many bands cross near an edge, as in a supercell."}, "notes": ["Each mass is that of one parabolic band with as many electrons and the same conductivity or Seebeck coefficient.", "The values without an axis are for grains of all orientations side by side.", "While one sign of carrier conducts, the coefficient depends on how the relaxation time changes with energy, and not on its length. The second set of values has scattering in proportion to the density of states, which in doped crystals missed measurements by more, nearly always falling short, and sometimes had the wrong sign.", "The highest power factor is sought among the dopings of 10¹⁷ to 10²¹ per cm³ that give the coefficient the carriers' own sign, and leave the Fermi level within 0.5 eV of the gap.", "Doping only moves the Fermi level in the static crystal's bands, which is crude at 10²¹ per cm³. Phonon drag and polarons are left out, and whether the crystal can be so doped or so heated isn't calculated.", "The remaining notes are on the crystal's structure and ground state.", "The gap in r²SCAN is typically 20 to 30% too narrow, by our tests."], "caution": "Some of these results are doubtful; see the notes after them.", "structure": {"cell": {"a": 4.952, "c": 10.972}, "sites": [["Al", "3a", 0.4658, 0, "1/3"], ["P", "3b", 0.4659, 0, "5/6"], ["O", "6c", 0.1229, 0.7069, 0.2694], ["O", "6c", 0.1557, 0.7413, 0.7833]], "relaxed_in": "r²SCAN", "starting_structure": "a measured one from the Crystallography Open Database"}, "values": {"net_doping_per_cm3": [1e+18, 1e+19, 1e+20, 1e+21], "seebeck_coefficient_microvolt_per_K": {"300 K": [-406, -215, -69, null], "600 K": [-496, -300, -125, null], "900 K": [-549, -352, -167, null]}, "seebeck_coefficient_with_scattering_by_density_of_states_microvolt_per_K": {"300 K": [-362, -175, -47, null], "600 K": [-450, -256, -91, null], "900 K": [-502, -306, -127, null]}, "seebeck_coefficient_by_axis_microvolt_per_K": {"a": {"300 K": [-406, -215, -69, null], "600 K": [-496, -300, -125, null], "900 K": [-549, -352, -167, null]}, "c": {"300 K": [-406, -215, -70, null], "600 K": [-496, -300, -125, null], "900 K": [-548, -351, -166, null]}}, "conductivity_over_relaxation_time_1e18_per_ohm_m_s": {"300 K": [0.055, 0.55, 5.3, null], "600 K": [0.054, 0.54, 5.3, null], "900 K": [0.053, 0.53, 5.2, null]}, "conductivity_over_relaxation_time_by_axis_1e18_per_ohm_m_s": {"a": {"300 K": [0.055, 0.54, 5.3, null], "600 K": [0.054, 0.54, 5.2, null], "900 K": [0.053, 0.53, 5.2, null]}, "c": {"300 K": [0.056, 0.56, 5.4, null], "600 K": [0.055, 0.55, 5.4, null], "900 K": [0.054, 0.54, 5.3, null]}}, "fermi_level_above_the_conduction_band_bottom_eV": {"300 K": [-0.05, 0.01, 0.15, null], "600 K": [-0.17, -0.04, 0.13, null], "900 K": [-0.3, -0.12, 0.11, null]}, "conductivity_mass_in_electron_masses": {"300 K": [0.51, 0.51, 0.53, null], "600 K": [0.52, 0.52, 0.53, null], "900 K": [0.53, 0.53, 0.54, null]}, "seebeck_mass_in_electron_masses": {"300 K": [0.51, 0.51, 0.51, null], "600 K": [0.51, 0.51, 0.51, null], "900 K": [0.51, 0.51, 0.51, null]}, "highest_power_factor_over_relaxation_time_1e10_W_per_m_K2_s": {"300 K": 3.0, "600 K": 8.3, "900 K": 15}, "doping_at_that_power_factor_per_cm3": {"300 K": 3e+19, "600 K": 9e+19, "900 K": 2e+20}, "seebeck_coefficient_at_that_power_factor_microvolt_per_K": {"300 K": -129, "600 K": -133, "900 K": -135}, "gap_of_these_bands_eV": 7.71}, "ground_state": {"method": "r²SCAN", "program": "dft", "energy_above_hull_meV_per_atom": 0, "magnetic_order": "none"}, "notes_on_the_results": {"notes": ["The bands are r²SCAN's, corrected by a fit to HSE06's own levels at 37 k-points. Near the edges the fit misses a point that is left out of it by about 1 meV, on average.", "The bands have a gap of 7.71 eV, against a gap of 6.53 eV in r²SCAN with spin–orbit coupling.", "Within 0.3 eV of their bottom, the conduction bands have minima at Γ (one valley).", "The sums count the calculated bands' states within 1.2 eV of the band edges, with BoltzTraP2's limit on the Fermi function's argument (fd._FD_XMAX) set to 60. For the second set, our script finds the mean squared velocity at each energy in bins of 0.005 meV, on up to eight randomly shifted k-meshes.", "BoltzTraP2 interpolated the bands from 186 k-points that symmetry leaves distinct, and misses further points near the edges by about 1 meV. The crystal's lattice planes lie up to 11.0 Å apart, so each k-point near a band edge was put on a line of 12 across the zone, at right angles to those planes. As a check, the sums were repeated with lines of half as many, and with a Fourier series that is smoother from one line to the next, each time with other random shifts. That changes the given tables of Seebeck coefficients and conductivities by 5% or less, with a coefficient's size taken as at least 86 μV/K and at most 500.", "A null Seebeck coefficient at one doping is where the Fermi level would lie over 0.5 eV beyond the gap, which wasn't calculated."]}, "run_times": {"this_property": ["r²SCAN+SOC single point with band energies, 4 runs (18 atoms, 75 k-points): from 8 s (bands at 7 k-points) to 29 s (bands at 65 k-points) on 16 vCPUs (AMD EPYC), summing to 67 s.", "Gaussian-process model of a hybrid's correction to the bands, 3 runs: 1 to 2 s each on 4 vCPUs (AMD EPYC), summing to 4 s.", "HSE06+SOC single point with band energies, 2 runs (18 atoms, 36 k-points, light settings): 4.6 min (bands at 12 k-points) and 4.8 min (bands at 18 k-points) on 16 vCPUs (AMD EPYC).", "r²SCAN+SOC single point with band energies (18 atoms, 75 k-points, bands at 133 k-points): 56 s on 16 vCPUs (Intel Xeon).", "BoltzTraP2, band interpolation and Boltzmann transport, 3 runs (18 atoms, 22 bands): from 32 s (186 irreducible k-points) to 42 s (105 irreducible k-points) on 4 vCPUs (AMD EPYC), summing to 1.9 min.", "BoltzTraP2, band interpolation and search for valleys (18 atoms, 22 bands, 59 irreducible k-points): 3 s on 4 vCPUs (AMD EPYC).", "Together these used 3.2 vCPU-hours."]}}